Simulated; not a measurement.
{"formula": "Lu3Mn3Ga2Si", "space_group": "P-62m", "property": "orbital make-up of the electronic states", "method": {"name": "r²SCAN, with Löwdin's projections of the states", "program": "our DFT code", "known_error": "In our tests on 61 crystals, our DFT code and VASP agreed within 0.05 eV on a centre and 1 point on a share nine times in ten, but another choice of orbitals often changes a share by 10 to 60% of itself, and typically moves a centre by 0.1 eV, or by 0.3 for an early metal's d and 0.7 for a metal's p."}, "notes": ["Our DFT code projects the states on free atoms' orbitals, made orthogonal by Löwdin's method, and our own script averages over energy, so counts and shares are approximate.", "A shell's centre is the mean energy of the middle 80% of its filled states, over all its element's atoms, and its marks are the means around their 10% and 90% points. Its count includes its share of the bonds, so a formally empty shell has one too.", "Energies are from the Fermi level, and states are counted down to −12 eV, or −17 for Lu 5d, Ga 4s, Ga 4p and Si 3p. A shell may have gaps between its marks, so its centre is a mean and needn't be a level. Weight in a distant band can pull a mark far out, and the centre too.", "Densities of states are of both spins, and are converged to about 5%, except beside narrow peaks and in dips. Those at the Fermi level are averaged over about 0.1 eV, so beside a steep edge they take in its tail.", "The rest of the states lies in shells that aren't named, such as most elements' outer s, or in no orbital, as between the atoms. Most metals' empty p shells aren't projected on, so their neighbours' counts and shares take in part of that weight.", "The d shell of Lu is wide enough to take in part of the neighbours' states, so its weight in the filled states and at the Fermi level can be too high.", "r²SCAN puts Lu's filled 4f levels too high, so their centre is too shallow.", "These states are calculated without spin–orbit coupling, which would split Lu 4f.", "The remaining notes are on the crystal's structure and ground state.", "r²SCAN can give a metal moments that are too large, or that the real one lacks, and can choose the wrong order.", "r²SCAN's large moments on Mn made several metals' volumes over 5% too large in our tests."], "caution": "The crystal's structure or ground state is in some doubt; see the notes after the results.", "structure": {"cell": {"a": 6.936, "c": 4.05}, "sites": [["Lu", "3f", 0.4168, 0, 0], ["Mn", "3g", 0.7682, 0, 0.5], ["Ga", "2d", "1/3", "2/3", 0.5], ["Si", "1a", 0, 0, 0]], "relaxed_in": "r²SCAN", "starting_structure": "a measured one from the Crystallography Open Database"}, "values": {"filled_shells": {"Lu 5d": {"electrons_per_atom": 2.3, "centre_eV": -2.28, "lower_mark_eV": -6.5, "upper_mark_eV": -0.4}, "Lu 4f": {"electrons_per_atom": 14.0, "centre_eV": -4.7, "lower_mark_eV": -4.8, "upper_mark_eV": -4.7}, "Mn 3d": {"electrons_per_atom": 5.5, "centre_eV": -3.08, "lower_mark_eV": -4.3, "upper_mark_eV": -1.1}, "Ga 4s": {"electrons_per_atom": 1.1, "centre_eV": -6.58, "lower_mark_eV": -7.7, "upper_mark_eV": -3.3}, "Ga 4p": {"electrons_per_atom": 2.7, "centre_eV": -1.96, "lower_mark_eV": -4.6, "upper_mark_eV": -0.6}, "Si 3p": {"electrons_per_atom": 3.4, "centre_eV": -3.16, "lower_mark_eV": -5.2, "upper_mark_eV": -1.0}}, "states_at_the_fermi_level_per_eV_per_atom": 0.42, "mean_states_per_eV_per_atom_in_ranges_from_the_fermi_level": {"−1.5 to 0 eV": 0.69, "−0.3 to 0 eV": 0.53, "0 to 0.3 eV": 0.35, "0 to 1.5 eV": 0.7}, "shares_at_the_fermi_level_percent": {"Lu 5d": 37, "Mn 3d": 36, "Ga 4p": 13, "Si 3p": 5, "Ga 4s": 1, "the rest": 9}, "states_at_the_fermi_level_per_eV_per_atom_of_its_element": {"Lu 5d": 0.47, "Lu 4f": 0.002, "Mn 3d": 0.45, "Ga 4s": 0.01, "Ga 4p": 0.25, "Si 3p": 0.17}}, "ground_state": {"method": "r²SCAN", "program": "our DFT code", "energy_above_hull_meV_per_atom": 14, "magnetic_order": "antiferromagnetic"}, "notes_on_the_results": {"notes": ["Within 1.5 eV of the Fermi level the density of states, per eV and atom and averaged over about 0.1 eV, is highest (0.98) at the upper end of that range. Within 1.5 eV of the Fermi level it is lowest (0.35) at +0.10 eV.", "The remaining notes are on the crystal's structure and ground state.", "A non-collinear magnetic order, of which none was calculated, is likely to be lower.", "In its magnetic order, a distortion strains the crystal by up to 0.4% and shifts atoms by up to 0.03 Å, which is averaged out in the structure that is given."]}, "run_times": {"this_property": ["Our DFT code, r²SCAN single point with density of states (18 atoms, 135 k-points, 960-point k-mesh for the density of states, spin-polarised): 6.4 min on 16 vCPUs (AMD EPYC)."]}}